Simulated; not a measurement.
{"formula": "NdN", "space_group": "Fm-3m", "property": "the band gap in the modified Becke–Johnson potential, a semilocal stand-in for a hybrid", "method": {"name": "the mBJ potential, starting from the crystal as relaxed in r²SCAN", "program": "VASP 6.6.1", "run_in": "mBJ", "in_general": "Tran and Blaha's potential (2009) is made for gaps. It is self-consistent on the ground state's structure and magnetic order, without spin–orbit coupling. In our tests against measured gaps, it erred by 0.2 eV without bias for 29 common s–p semiconductors, where r²SCAN was 0.55 too low. mBJ averaged 0.7 too low for wide-gap insulators, 0.4 for empty d shells and 1.3 for copper(I). Open d shells can be far off. VASP gives the potential and its levels, and our own scripts find the band edges.", "caveats": ["The authors of mBJ fitted its two parameters to the measured band gaps of 23 solids, and this crystal may have been among them.", "Our PAW files hold the 4f electrons of Nd in the core, as those of a trivalent ion, so its 4f moments and levels are left out unless a method treats that shell by name."]}, "structure": {"cell": {"a": 5.156}, "sites": [["Nd", "4a", 0, 0, 0], ["N", "4b", 0.5, 0.5, 0.5]], "relaxed_in": "r²SCAN", "starting_structure": "a measured one from the Crystallography Open Database"}, "values": {"band_gap_in_mBJ_in_eV": 0.72, "excess_of_the_least_direct_gap_over_the_band_gap_in_mBJ_in_eV": 0.03}, "notes_on_the_results": {"notes": ["Band gap in mBJ, by VASP, on the structure that r²SCAN gave: 0.72 eV, indirect, from Γ to X. The least direct gap is 0.76 eV, at X.", "The potential's strength c, which follows from the cell's mean of |∇ρ|/ρ, is 1.29. Becke and Johnson's own potential has c = 1.", "Band gap in r²SCAN itself, by our DFT code in the ground state: 0.12 eV, indirect, from Γ to X."]}, "run_times": {"this_calculation": ["VASP, mBJ ground state and band-edge search (2 atoms, 8×8×8 k-mesh): 24 s on 16 vCPUs (AMD EPYC)."]}}